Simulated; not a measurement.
{"formula": "Mg2Sn5", "space_group": "Pmmn", "property": "band gap", "method": {"name": "HSE06, without phonons or spin–orbit coupling", "program": "dft", "known_error": "In our tests HSE06 closed several narrow gaps, of up to 0.3 eV, and an optical one of 0.75 eV. A zero can also be false where the real crystal has a lower symmetry."}, "notes": ["The remaining notes are on the crystal's structure and ground state.", "r²SCAN puts grey tin, the reference for Sn, about 0.1 eV per atom too far below white tin, the metal (against the real difference in Mehl et al., arXiv:2010.07168). So a metal's formation energy can be about 0.1 eV too high for each Sn atom, as our fit to measured intermetallics also finds, with a wide scatter. That changes its energy above the hull only where elemental Sn is a competing phase."], "caution": "The crystal's structure or ground state is in some doubt; see the notes after the results.", "values": {"band_gap_eV": 0.0, "band_gap_with_spin_orbit_eV": null}, "structure": {"origin_choice": 2, "cell": {"a": 4.345, "b": 4.395, "c": 18.826}, "sites": [["Mg", "2a", 0.25, 0.25, 0.144], ["Mg", "2b", 0.25, 0.75, 0.291], ["Sn", "2a", 0.25, 0.25, 0.4276], ["Sn", "2a", 0.25, 0.25, 0.588], ["Sn", "2a", 0.25, 0.25, 0.8504], ["Sn", "2b", 0.25, 0.75, 0.7352], ["Sn", "2b", 0.25, 0.75, 1.0236]], "relaxed_in": "r²SCAN", "starting_structure": "a calculated one from the Open Quantum Materials Database"}, "ground_state": {"method": "r²SCAN", "program": "dft", "energy_above_hull_meV_per_atom": 155, "band_gap_eV": 0.0, "band_gap_with_spin_orbit_eV": 0.0, "magnetic_order": "none"}, "notes_on_the_results": {"notes": ["HSE06 with spin–orbit coupling wasn't run, since so plain a metal would have no gap with it either.", "The remaining notes are on the crystal's structure and ground state.", "The crystal's relaxation moved far from the starting structure.", "Another structure of this formula, one from Alexandria in space group P4/mbm, lies 32 meV per atom below the crystal."]}, "run_times": {"this_property": ["HSE06 single point with band energies (14 atoms, 36 k-points, bands at 13 k-points): 24 s on 16 vCPUs (AMD EPYC)."]}}